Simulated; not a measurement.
{"formula": "Sb2Te3", "space_group": "P-3m1", "property": "dielectric response", "method": {"name": "r²SCAN perturbation theory for the field, and r²SCAN+rVV10 finite displacements for the vibrations, at 0 K", "program": "dft", "known_error": "In our tests against measurements, in r²SCAN, electronic permittivities of main-group and closed-shell compounds were typically 4% too high (65 crystals), and static ones over 40 were from 6 to 130% too high, the largest worst (8, mostly measured at room temperature)."}, "notes": ["In our tests on crystals that have gaps under 1.5 eV and no Pb or Bi, the electronic permittivity was up to 40% off.", "The indices and the reflectance, at normal incidence, hold well below the gap and above the vibrations, and the polarisability is by Clausius and Mossotti's relation. A single permittivity is a mean over directions, and the single index and the reflectance follow from the mean electronic permittivity. The principal indices are listed lowest first, and the birefringence is their spread.", "Tensors have x along a and y in the plane of a and b, and a Born tensor is that of the atom at its site's listed position, with a row for each direction of the field. An element's sites are numbered in the structure's order.", "The listed frequencies are harmonic, at Γ and transverse, with each degenerate set given once. Stability away from Γ wasn't calculated.", "The remaining notes are on the crystal's structure and ground state.", "Without spin–orbit coupling, a narrow gap in r²SCAN+rVV10 of a compound of Sb, Te, Hg or Tl can be too wide as well as too narrow.", "With spin–orbit coupling a gap in r²SCAN+rVV10 is usually too narrow, so it needn't be nearer the real one than the gap without."], "caution": "Some of these results are doubtful; see the notes after them.", "values": {"static_permittivity": 97.1, "electronic_permittivity": 29.4, "ionic_permittivity": 67.7, "refractive_index": 5.42, "principal_refractive_indices": [4.202, 5.939, 5.939], "birefringence": 1.737, "reflectance_below_the_gap": 0.474, "electronic_polarisability_Å3_per_formula_unit": 36.0, "static_permittivity_tensor": [[136, 0, 0], [0, 136, 0], [0, 0, 20.3]], "electronic_permittivity_tensor": [[35.3, 0, 0], [0, 35.3, 0], [0, 0, 17.7]], "born_charges_e": [{"site": "Sb", "mean": 6.25, "tensor": [[8.19, 0, 0], [0, 8.19, 0], [0, 0, 2.37]]}, {"site": "Te1", "mean": -4.85, "tensor": [[-5.67, 0, 0], [0, -5.67, 0], [0, 0, -3.19]]}, {"site": "Te2", "mean": -3.82, "tensor": [[-5.35, 0, 0], [0, -5.35, 0], [0, 0, -0.77]]}], "infrared_active_frequencies_cm-1": [73, 103, 114, 161], "permittivity_that_each_adds": [66.8, 0.0, 0.39, 0.49], "other_optical_frequencies_cm-1": [49, 72, 111, 175], "highest_polar_longitudinal_frequency_cm-1": 168}, "measured": ["Measured on Sb2Te3 (R-3m): electronic permittivity 32.5 (along c).", "Measured on Sb2Te3 (R-3m): electronic permittivity 51 (in the basal plane, 300 K, infrared reflectance).", "Measured on Sb2Te3 (R-3m): electronic permittivity 51 (in the basal plane).", "Measured on Sb2Te3 (rhombohedral): highest zone-centre phonon 165 cm⁻¹ (A1g mode).", "Measured on Sb2Te3 (R-3m): highest zone-centre phonon 166.4 cm⁻¹ (Raman).", "Measured on Sb2Te3 (rhombohedral, R-3m): highest zone-centre phonon 165 cm⁻¹ (Raman spectroscopy).", "Measured on Sb2Te3 (trigonal, R-3m): refractive index 9.", "Measured on Sb2Te3 (R-3m): static permittivity 168 (in the basal plane).", "Measured on Sb2Te3 (phase not stated): static permittivity 36.5 (along c, 80 K).", "Measured on Sb2Te3 (R-3m): static permittivity 36.5 (along c)."], "structure": {"cell": {"a": 4.267, "c": 10.584}, "sites": [["Sb", "2d", "1/3", "2/3", 0.1876], ["Te", "1a", 0, 0, 0], ["Te", "2d", "1/3", "2/3", 0.6514]], "relaxed_in": "r²SCAN+rVV10", "starting_structure": "a calculated one from the Open Quantum Materials Database"}, "ground_state": {"method": "r²SCAN+rVV10", "program": "dft", "energy_above_hull_meV_per_atom": 0, "magnetic_order": "none"}, "notes_on_the_results": {"notes": ["The least direct gap is only 0.41 eV in r²SCAN+rVV10, whose gaps are usually too narrow, so the electronic permittivity and the figures that grow with it may be too large. In our tests r²SCAN's ε∞ was 7% above measurement in GaAs, but 29% in Cu₂O, whose band edge has d states.", "Of the 67.7 that the ions add to the mean permittivity, 66.8 comes from the vibration at 73 cm⁻¹ (kinetic energy 61% Sb and 39% Te). The polar vibrations' mean frequency, weighted by what each adds and taken over inverse squares, is 73 cm⁻¹.", "The lowest optical vibration's kinetic energy is 57% Sb and 43% Te, and the highest one's 64% Sb and 36% Te.", "Spin–orbit coupling closes the gap in r²SCAN+rVV10, so these values, which leave it out, may be far off.", "The structure's symmetry forbids piezoelectricity."]}, "run_times": {"this_property": ["r²SCAN+rVV10 finite-difference Γ-point phonons with their ground state (5 atoms, 243 k-points): 22 s on 16 vCPUs (AMD EPYC).", "r²SCAN DFPT permittivity and Born charges with their ground state (5 atoms, 243 k-points, 3,087-point k-mesh for the density and further k-points of its own for the field's response): 39 s on 16 vCPUs (AMD EPYC).", "Together these used 16 vCPU-minutes."]}}